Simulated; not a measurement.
{"formula": "ScMgPdPt", "space_group": "F-43m", "property": "relaxed structure and formation energy", "method": {"name": "r²SCAN", "program": "our DFT code", "known_error": "On alloys and other crystals with few anions or none in our tests, it missed measured formation enthalpies by 0.05 eV per atom and volumes by 1.5% on average. Its competing phases and elements may have used any of our builds. Put on one zero, their energies agreed within 0.13 meV per atom in nine of ten, but about one magnetic run in fifty ended in another state."}, "notes": ["A learned potential took the relaxation's first steps, and DFT finished it. No distortion of lower symmetry was looked for, except any that an order of spins or orbitals brings, so the crystal may be unstable against one.", "The values with spin–orbit coupling rest on a further run, with no atom moved. All the others leave it out. In our tests on six compounds, our DFT code and VASP differed by 0.01 eV per atom on average in the coupling's effect on the formation energy.", "The hull is built from a list of measured and predicted phases of these elements, in the same method. Most of those were relaxed by a learned potential and then loosely by DFT, which in a few left the potential's cell as it was.", "In our tests the cohesive energies of 22 transition metals missed by 0.4 eV per atom on average, and a compound carries its elements' errors in proportion.", "The states at the Fermi level are averaged over about 0.1 eV.", "The formation energy is relative to hcp Sc (ferromagnetic in r²SCAN, unlike the real metal; the moments lower that metal by about 40 meV per Sc atom), hcp Mg, fcc Pd (ferromagnetic in r²SCAN, unlike the real metal; the moments lower that metal by about 10 meV per Pd atom) and fcc Pt.", "Our list of phases has no other structure of this formula, so none was compared."], "structure": {"cell": {"a": 6.441}, "sites": [["Sc", "4a", 0, 0, 0], ["Mg", "4b", 0.5, 0.5, 0.5], ["Pd", "4c", 0.25, 0.25, 0.25], ["Pt", "4d", 0.75, 0.75, 0.75]], "relaxed_in": "r²SCAN", "before_relaxation": {"source": "a calculated one from the Open Quantum Materials Database", "space_group": "F-43m", "cell": {"a": 6.478}, "sites": [["Sc", "4a", 0, 0, 0], ["Mg", "4b", 0.5, 0.5, 0.5], ["Pd", "4c", 0.25, 0.25, 0.25], ["Pt", "4d", 0.75, 0.75, 0.75]]}}, "values": {"formation_energy_eV_per_atom": -1.011, "energy_above_hull_meV_per_atom": 8, "cohesive_energy_eV_per_atom": 4.89, "band_gap_eV": 0.0, "states_at_fermi_level_per_eV_per_atom": 0.56, "unenhanced_sommerfeld_coefficient_mJ_per_K2_per_mol_of_atoms": 1.31, "density_g_per_cm3": 9.22, "volume_Å3_per_atom": 16.7, "magnetic_order": "none", "formation_energy_with_spin_orbit_eV_per_atom": -0.996, "band_gap_with_spin_orbit_eV": 0.0, "states_at_fermi_level_with_spin_orbit_per_eV_per_atom": 0.48, "dimensions_of_bonding": 3, "is_polar": false, "nearest_neighbours_Å": {"Mg–Pd": 2.79, "Sc–Pd": 2.79, "Sc–Pt": 2.79}, "neighbours": {"Sc": "4 Pd at 2.79 Å, 4 Pt at 2.79 Å and 6 Mg at 3.22 Å", "Mg": "4 Pd at 2.79 Å, 4 Pt at 2.79 Å and 6 Sc at 3.22 Å", "Pd": "4 Mg at 2.79 Å, 4 Sc at 2.79 Å and 6 Pt at 3.22 Å", "Pt": "4 Sc at 2.79 Å, 4 Mg at 2.79 Å and 6 Pd at 3.22 Å"}, "lowest_mixture_of_other_formulas": [{"formula": "MgPd", "space_group": "Pm-3m", "share_of_atoms": 0.5, "formation_energy_eV_per_atom": -0.717, "structure_is_from": "the Materials Project"}, {"formula": "ScPt", "space_group": "Cmcm", "share_of_atoms": 0.5, "formation_energy_eV_per_atom": -1.32, "structure_is_from": "OQMD"}], "energy_above_that_mixture_meV_per_atom": 8}, "notes_on_the_results": {"notes": ["The ScPt in the mixture lies 15 meV per atom below a measured form, which is in space group Pm-3m (COD 1523662).", "No lower state came from starting with parallel or opposed spins."]}, "run_times": {"relaxation_and_ground_state": ["The learned potential PET-MAD, first guess at the structure, which DFT may not use (4 atoms): 11 s on 4 vCPUs (AMD EPYC).", "Our DFT code, r²SCAN single point, 7 runs: from 5 s (4 atoms, 8×8×8 k-mesh, light settings) to 18 s (8 atoms, 256 k-points, spin-polarised, light settings) on 4 vCPUs (AMD EPYC), summing to 69 s.", "Our DFT code, r²SCAN relaxation, 2 runs (4 atoms, 4 steps): 9 s (8×8×8 k-mesh) and 22 s (15×15×15 k-mesh) on 4 vCPUs (AMD EPYC).", "Our DFT code, r²SCAN single point with band energies (4 atoms, 9×9×9 k-mesh, bands at 132 k-points): 8 s on 4 vCPUs (AMD EPYC).", "Our DFT code, r²SCAN single point with density of states (4 atoms, 13×13×13 k-mesh): 14 s on 4 vCPUs (AMD EPYC).", "Our DFT code, r²SCAN+SOC single point with density of states (4 atoms, 13×13×13 k-mesh): 13 s on 16 vCPUs (AMD EPYC).", "Together these used 12 vCPU-minutes."]}}